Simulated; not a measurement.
{"formula": "ZnMn4N3", "space_group": "P6_3/mmc", "property": "magnetic ground state among collinear orders", "method": {"name": "r²SCAN", "program": "dft", "known_error": "On metals of V to Ni other than oxides and halides in our tests, it told rightly whether a magnet has a net moment or is an antiferromagnet in 82 of 96, made strong magnets' net moments 14% too large on average, and gave moments to 13 of 22 that have no magnetic order. Its competing phases and elements may have used any of our builds. Put on one zero, their energies agreed within 0.13 meV per atom in nine of ten, but about one magnetic run in fifty ended in another state."}, "notes": ["The moments are spins alone, and a site's is that within a sphere whose radius is about 0.4 of its atom's shortest bond.", "A label such as Mn1 counts that element's sites, in the structure's order.", "Plain r²SCAN's moments in the antiferromagnetic metals that we tested were about right where the measured ones are large, but 1 to 2 μB too high where those are about 2 μB or less. Plain r²SCAN also gives moments, small or large, to many metals that have no magnetic order.", "r²SCAN's large moments on Mn made several metals' volumes over 5% too large in our tests."], "caution": "Some of these results are doubtful; see the notes after them.", "structure": {"cell": {"a": 2.929, "c": 22.832}, "sites": [["Zn", "2c", "1/3", "2/3", 0.25], ["Mn", "4e", 0, 0, 0.1566], ["Mn", "4f", "1/3", "2/3", 0.0531], ["N", "2a", 0, 0, 0], ["N", "4f", "1/3", "2/3", 0.6069]], "relaxed_in": "r²SCAN", "starting_structure": "a calculated one from the Open Quantum Materials Database"}, "values": {"magnetic_order": "antiferromagnetic", "kind_of_order_is_decided_in_this_method": true, "net_moment_μB_per_formula_unit": 0.0, "site_moments_μB": {"Zn": [0.05, -0.05], "Mn1": [3.2, -3.2], "Mn2": [3.22, -3.22], "N1": [0.04, -0.04]}, "list_of_orders": [{"order": "the ground state's order (spins opposed in 2/3 of the Mn1–Mn2 pairs at 2.93 Å, 2/3 of the Mn2–Mn2 pairs at 2.94 Å, none of the Mn1–Mn2 pairs at 4.15 Å, none of the Mn2–Mn2 pairs at 4.16 Å and none of the Mn1–Mn1 pairs at 4.19 Å)", "energy_meV_per_magnetic_atom": -178}, {"order": "spins opposed in 2/3 of the Mn1–Mn2 pairs at 2.93 Å, 2/3 of the Mn2–Mn2 pairs at 2.94 Å, none of the Mn1–Mn2 pairs at 4.15 Å, none of the Mn2–Mn2 pairs at 4.16 Å and all of the Mn1–Mn1 pairs at 4.19 Å", "energy_meV_per_magnetic_atom": -175}, {"order": "spins opposed in 1/3 of the Mn1–Mn2 pairs at 2.93 Å, 2/3 of the Mn2–Mn2 pairs at 2.94 Å, all of the Mn1–Mn2 pairs at 4.15 Å, none of the Mn2–Mn2 pairs at 4.16 Å and all of the Mn1–Mn1 pairs at 4.19 Å", "energy_meV_per_magnetic_atom": -79}, {"order": "parallel spins", "energy_meV_per_magnetic_atom": 0}, {"order": "spins opposed in 1/3 of the Mn1–Mn2 pairs at 2.93 Å, 5/9 of the Mn2–Mn2 pairs at 2.94 Å, all of the Mn1–Mn2 pairs at 4.15 Å, all of the Mn2–Mn2 pairs at 4.16 Å and none of the Mn1–Mn1 pairs at 4.19 Å", "energy_meV_per_magnetic_atom": 59}]}, "ground_state": {"method": "r²SCAN", "program": "dft", "energy_above_hull_meV_per_atom": 32}, "notes_on_the_results": {"notes": ["By their coarse meshes of k-points, the list's energies can be several meV off.", "Spins are opposed in 2/3 of the Mn1–Mn2 pairs at 2.91 Å and in 2/3 of the Mn1–Mn1 pairs at 2.93 Å. The spins form alternating (110) layers, 1.5 Å apart. The pairs that N bridges at over 140° are Mn–N–Mn at 4.13 Å (178°) and 4.16 Å (180°), all parallel.", "This is the lowest state found from 47 collinear starts. The list's distances and energies, per Mn, are from rougher runs with fewer k-points, on the structure relaxed from parallel spins. With the two compared states relaxed and with the full k-points, this state lies 198 meV per Mn below parallel spins. The list leaves out further states, from −77 up.", "In its magnetic order, a distortion strains the crystal by up to 0.8% and shifts atoms by up to 0.07 Å, which is averaged out in the structure that is given. Before that averaging, Mn1 has 3 N (1 at 1.99 and 2 at 2.06 Å); Mn2 has 6 N (2 at 2.06, 2 at 2.09 and 2 at 2.10 Å)."]}}